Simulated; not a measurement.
{"formula": "CoNi3Si8", "space_group": "Pm-3m", "property": "core-level binding energy in X-ray photoemission", "of": {"line": "Co 2p3/2"}, "method": {"name": "HSE06 without the valence electrons' spin–orbit coupling, with a core electron lifted to the Fermi level on one atom in a supercell of 48 atoms, and the valence electrons relaxed (ΔSCF)", "program": "dft", "known_error": "In our tests without moments, this calculation in HSE06 put 15 measured lines of elements past Ti too low by 0.4 to 2.8 eV, so only differences between one element's crystals should be set against measurements."}, "notes": ["The energies are the calculation's own, with no measured line to set their scale. In the supercell, the DFT code's search for a lower state of the electrons was off. Satellites, vibrations and surfaces are left out."], "structure": {"cell": {"a": 5.351}, "sites": [["Co", "1a", 0, 0, 0], ["Ni", "3c", 0, 0.5, 0.5], ["Si", "8g", 0.2481, 0.2481, 0.2481]], "relaxed_in": "r²SCAN", "starting_structure": "an ordered model of a disordered alloy, made by putting other elements into a structure from the Materials Project or the Crystallography Open Database and relaxing it with the learned potential PET-OMat"}, "values": {"binding_energy_from_the_fermi_level_eV": 777.46, "counted_from": "the Fermi level"}, "ground_state": {"method": "r²SCAN", "program": "dft", "energy_above_hull_meV_per_atom": 0, "magnetic_order": "none"}, "notes_on_the_results": {"notes": ["The same calculation in plain r²SCAN gives 782.24 eV. Part of that difference is the core's own, and alike in all of the element's crystals.", "The energies include +0.06 eV, by which a finer search of the k-points moves their zero in the ground state's own functional."]}, "run_times": {"this_property": ["HSE06 single point (12 atoms, 128 k-points): 52 s on 16 vCPUs (AMD EPYC).", "HSE06 ΔSCF core-level binding energy from a ground state and a spin-polarised core-hole run (48 atoms, 32 k-points): 15 min on 16 vCPUs (AMD EPYC).", "r²SCAN single point (12 atoms, 128 k-points): 5 s on 4 vCPUs (AMD EPYC).", "r²SCAN ΔSCF core-level binding energy from a ground state and a spin-polarised core-hole run (48 atoms, 32 k-points): 41 s on 16 vCPUs (AMD EPYC).", "Together these used 4.5 vCPU-hours."]}}